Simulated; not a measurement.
{"formula": "Na3Gd(BO3)2", "space_group": "P2_1/c", "property": "orbital make-up of the electronic states", "method": {"name": "r²SCAN, with Löwdin's projections of the states", "program": "our DFT code", "known_error": "In our tests on 61 crystals, our DFT code and VASP agreed within 0.05 eV on a centre and 1 point on a share nine times in ten, but another choice of orbitals often changes a share by 10 to 60% of itself, and typically moves a centre by 0.1 eV, or by 0.3 for an early metal's d and 0.7 for a metal's p."}, "notes": ["Our DFT code projects the states on free atoms' orbitals, made orthogonal by Löwdin's method, and our own script averages over energy, so counts and shares are approximate.", "A shell's centre is the mean energy of the middle 80% of its filled states, over all its element's atoms, and its marks are the means around their 10% and 90% points. Its count includes its share of the bonds, so a formally empty shell has one too.", "What a shell has below the lowest energy that is counted, as in the 2s bands of N, O and F, is left out, so its count can be short.", "r²SCAN puts Gd's filled 4f states about 3 eV too high, and its empty ones too low.", "Energies are from the valence-band top, and states are counted down to −12 eV. A shell may have gaps between its marks, so its centre is a mean and needn't be a level. Weight in a distant band can pull a mark far out, and the centre too.", "The shares of the highest filled and the lowest empty state are means over any states that are degenerate with them. Those within 0.3 eV can differ, since a flatter band nearby can outweigh that state.", "The rest of the states lies in shells that aren't named, such as most elements' outer s, or in no orbital, as between the atoms. At the lowest empty state it is so large that the named shells are a poor description. Most metals' empty p shells aren't projected on, so their neighbours' counts and shares take in part of that weight.", "The d shell of Gd is wide enough to take in part of the neighbours' states, so its weight in the filled states can be too high.", "These states are calculated without spin–orbit coupling, which would split Gd 4f.", "The remaining notes are on the crystal's structure and ground state.", "The gap in r²SCAN is typically 20 to 30% too narrow, by our tests.", "r²SCAN can choose the wrong magnetic order, or give one to a crystal that really has none."], "caution": "The crystal's structure or ground state is in some doubt; see the notes after the results.", "structure": {"cell": {"a": 6.509, "b": 8.681, "c": 11.936, "beta": 122.56}, "sites": [["Na", "4e", 0.0779, 0.1846, 0.1034], ["Na", "4e", 0.0845, 0.0575, 0.3903], ["Na", "4e", 0.3284, 0.7332, 0.8453], ["Gd", "4e", 0.489, 0.6153, 0.6454], ["B", "4e", 0.0825, 0.1017, 0.8631], ["B", "4e", 0.3698, 0.5696, 0.1276], ["O", "4e", 0.1184, 0.6044, 0.629], ["O", "4e", 0.1247, 0.2165, 0.7978], ["O", "4e", 0.2511, 0.5187, 0.4157], ["O", "4e", 0.2881, 0.0788, 0.6184], ["O", "4e", 0.3213, 0.655, 0.0193], ["O", "4e", 0.4976, 0.6367, 0.2527]], "relaxed_in": "r²SCAN", "starting_structure": "a measured one from the Crystallography Open Database"}, "values": {"filled_shells": {"Gd 5d": {"electrons_per_atom": 1.2, "centre_eV": -2.93, "lower_mark_eV": -5.1, "upper_mark_eV": -0.8}, "Gd 4f": {"electrons_per_atom": 7.1, "centre_eV": -2.37, "lower_mark_eV": -2.6, "upper_mark_eV": -1.8}, "B 2p": {"electrons_per_atom": 1.1, "centre_eV": -4.08, "lower_mark_eV": -4.7, "upper_mark_eV": -3.3}, "O 2p": {"electrons_per_atom": 5.0, "centre_eV": -2.38, "lower_mark_eV": -5.0, "upper_mark_eV": -0.6}}, "shares_within_0.3_eV_of_the_valence_band_top_percent": {"O 2p": 93, "Gd 4f": 3, "Gd 5d": 2, "the rest": 2}, "shares_within_0.3_eV_of_the_conduction_band_bottom_percent": {"Gd 4f": 96, "O 2p": 1, "the rest": 3}, "shares_of_the_highest_filled_state_percent": {"O 2p": 93, "Gd 4f": 4, "Gd 5d": 1, "the rest": 1}, "shares_of_the_lowest_empty_state_percent": {"Gd 4f": 9, "O 2p": 1, "the rest": 90}, "other_spins_edge_below_the_valence_band_top_eV": 0.16, "other_spins_edge_above_the_conduction_band_bottom_eV": 0.0, "top_and_bottom_have_opposite_spins": true}, "ground_state": {"method": "r²SCAN", "program": "our DFT code", "energy_above_hull_meV_per_atom": 0, "magnetic_order": "ferromagnetic", "kind_of_order_is_decided_in_this_method": false}, "notes_on_the_results": {"notes": ["The remaining notes are on the crystal's structure and ground state.", "The magnetic order is undecided, since the lowest states are too close to rank with confidence."]}, "run_times": {"this_property": ["Our DFT code, r²SCAN single point with density of states (48 atoms, 36 k-points, 378-point k-mesh for the density of states, spin-polarised): 5.2 min on 16 vCPUs (AMD EPYC)."]}}